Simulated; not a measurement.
{"formula": "CsBeTiTe3", "space_group": "P2_1/m", "property": "band gap", "method": {"name": "HSE06, without phonons or spin–orbit coupling", "program": "dft", "known_error": "In our tests on 44 magnetic insulators of 3d metals, HSE06 missed the measured gap, mostly an edge of absorption, by 0.7 eV on average, and was usually too wide."}, "notes": ["Spin–orbit coupling, which is left out, may narrow this gap.", "In our tests on 257 tellurides, it took 0.2 eV off the gap in the median, and up to 0.6.", "HSE06 can hold up moments and open a false gap in a compound that is really a metal, as many with one d electron or a mixed valence are.", "HSE06 with spin–orbit coupling isn't set up here for magnets.", "The remaining notes are on the crystal's structure and ground state.", "r²SCAN+rVV10 can give a metal moments that are too large, or that the real one lacks, and can choose the wrong order."], "caution": "Some of these results are doubtful; see the notes after them.", "structure": {"cell": {"a": 10.129, "b": 4.037, "c": 10.346, "beta": 115.67}, "sites": [["Cs", "2e", 0.2017, 0.25, 0.2411], ["Be", "2e", 0.0777, 0.25, 0.5975], ["Ti", "2e", 0.6427, 0.25, 0.1223], ["Te", "2e", 0.1467, 0.25, 0.8535], ["Te", "2e", 0.522, 0.25, 0.8294], ["Te", "2e", 0.8056, 0.25, 0.4508]], "relaxed_in": "r²SCAN+rVV10", "starting_structure": "a calculated one from the Alexandria database"}, "values": {"band_gap_eV": 0.86, "gap_type": "direct", "valence_top_at": "Γ", "conduction_bottom_at": "Γ", "least_direct_gap_eV": 0.86, "band_gap_with_spin_orbit_eV": null}, "ground_state": {"method": "r²SCAN+rVV10", "program": "dft", "energy_above_hull_meV_per_atom": 29, "band_gap_eV": 0.0, "band_gap_with_spin_orbit_eV": 0.0, "magnetic_order": "ferromagnetic", "kind_of_order_is_decided_in_this_method": false}, "notes_on_the_results": {"notes": ["Both edges belong to the majority spin.", "HSE06's state is the lower of two that were found with the d or f orbitals filled differently, by 8 meV per atom.", "The structure was relaxed as a metal's, since r²SCAN+rVV10 leaves it no gap.", "The remaining notes are on the crystal's structure and ground state.", "The magnetic order is undecided, since the lowest states are too close to rank with confidence.", "The ground state's bands, in r²SCAN+rVV10, touch or overlap only slightly, and that functional can close a real gap."]}, "run_times": {"this_property": ["HSE06 single point with band energies, 3 runs (12 atoms, 48 k-points, spin-polarised): from 36 s (bands at 5 k-points) to 47 s (bands at 7 k-points) on 32 vCPUs (AMD EPYC), summing to 2.1 min.", "PBEsol+U single point, 2 runs (12 atoms, 12 k-points, spin-polarised): 7 s each on 4 vCPUs (AMD EPYC).", "PBEsol+U search for the lowest filling of the orbitals (12 atoms, 12 k-points, spin-polarised, light settings): 81 s on 4 vCPUs (AMD EPYC).", "Together these used 72 vCPU-minutes."]}}